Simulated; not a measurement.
{"formula": "Rb2MnI2Cl4", "space_group": "I4/mmm", "property": "magnetic ground state among collinear orders", "method": {"name": "r²SCAN+U+rVV10 (U = 1.7 eV on Mn)", "program": "dft", "known_error": "On oxides and halides with a U in our tests, it told rightly whether a magnet has a net moment or is an antiferromagnet in 158 of 184, missed measured ordered moments by 0.3 μB on average, and gave an order to 10 of 11 that really have none. Its competing phases and elements may have used any of our builds. Put on one zero, their energies agreed within 0.13 meV per atom in nine of ten, but about one magnetic run in fifty ended in another state."}, "notes": ["The moments are spins alone, and a site's is that within a sphere whose radius is about 0.4 of its atom's shortest bond.", "The values with spin–orbit coupling rest on a further run, with no atom moved and the spins started along c. All the others leave it out.", "In our tests on five chlorides and bromides, the gap in r²SCAN with a U was up to 1.5 eV too narrow.", "With spin–orbit coupling a gap in r²SCAN+U+rVV10 is usually too narrow, so it needn't be nearer the real one than the gap without."], "caution": "Some of these results are doubtful; see the notes after them.", "structure": {"cell": {"a": 7.813, "c": 9.06}, "sites": [["Rb", "4d", 0, 0.5, 0.25], ["Mn", "2a", 0, 0, 0], ["I", "4e", 0, 0, 0.3234], ["Cl", "8h", 0.2064, 0.2064, 0]], "relaxed_in": "r²SCAN+U+rVV10 (U = 1.7 eV on Mn)", "starting_structure": "a calculated one from the Alexandria database"}, "values": {"magnetic_order": "ferromagnetic", "kind_of_order_is_decided_in_this_method": true, "net_moment_μB_per_formula_unit": 3.0, "magnetisation_T": 0.13, "site_moments_μB": {"Mn": 3.61, "I": -0.25, "Cl": -0.06}, "with_spin_orbit": {"sizes_of_spin_moments_μB": {"Mn": 3.62, "I": 0.23}, "net_spin_moment_μB_per_formula_unit": 3.07}, "without_it_on_the_same_k_points": {"sizes_of_spin_moments_μB": {"Mn": 3.61, "I": 0.25}, "net_spin_moment_μB_per_formula_unit": 3.0}, "list_of_orders": [{"order": "parallel spins", "energy_meV_per_magnetic_atom": 0}, {"order": "spins opposed in half of the Mn–Mn pairs at 7.14 Å", "energy_meV_per_magnetic_atom": 4.9}, {"order": "spins opposed in 3/4 of the Mn–Mn pairs at 7.14 Å", "energy_meV_per_magnetic_atom": 6.1}, {"order": "spins opposed in all of the Mn–Mn pairs at 7.14 Å", "energy_meV_per_magnetic_atom": 9.6}]}, "ground_state": {"method": "r²SCAN+U+rVV10", "program": "dft", "energy_above_hull_meV_per_atom": 132}, "notes_on_the_results": {"notes": ["By their coarse meshes of k-points, the list's energies can be several meV off.", "The crystal's relaxation moved far from the starting structure.", "This is the lowest state found from seven collinear starts. The list's distances and energies, per Mn, are from rougher runs with fewer k-points, on the structure relaxed from parallel spins. With the full k-points, and relaxed only where that promised a gain, the best other state lies 4.9 meV per Mn higher.", "The electrons with a U may settle in several states, and this is the lowest that a search found in this cell."]}}